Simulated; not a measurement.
{"formula": "AmZrO3", "space_group": "Pnma", "property": "relaxed structure and formation energy", "method": {"name": "r²SCAN", "program": "dft", "known_error": "On compounds of Pa to Cm in our tests, with or without rVV10, it missed over 50 measured formation enthalpies by 0.07 to 0.08 eV per atom and 147 volumes by 2.2% on average."}, "notes": ["DFT took every step of the relaxation. No distortion of lower symmetry was looked for, except any that an order of spins or orbitals brings, so the crystal may be unstable against one.", "The values with spin–orbit coupling rest on a further run, with no atom moved and the spins started along c. All the others leave it out. With Pa to Cm we haven't tested the coupling's effect on the formation energy against measurement, and it can differ much between functionals and between programs.", "The hull is built from a list of measured and predicted phases of these elements, in the same method. Most of those were relaxed by a learned potential and then loosely by DFT, which in a few left the potential's cell as it was.", "In our tests the cohesive energies of 22 transition metals missed by 0.4 eV per atom on average, and a compound carries its elements' errors in proportion.", "In our tests the cohesive energies of Th to Cm missed by up to 1 eV per atom.", "The density takes Am's mass number as 243.", "A label such as O1 counts that element's sites, in the structure's order.", "Nearly all the compounds of Am from which the hull is built are copies of like elements' compounds, so a missing competing phase is likelier than usual.", "A partly filled 5f shell has several states in r²SCAN, and a calculation can end in one that is up to 0.1 eV per atom above the lowest, with another gap and another ranking of the magnetic orders. In our tests against measurement, r²SCAN bound trivalent americium too weakly, by about 0.8 eV for each Am atom, and tetravalent by 0.4. So it can make americium divalent where it really isn't.", "The moments on americium are the spins alone, without the orbital moment. In trivalent americium, the usual kind, the orbital moment cancels the spin, so americium may really have no moment.", "Americium has no stable isotope, so this crystal is radioactive.", "Its two gaps alone don't show whether spin–orbit coupling has inverted the bands.", "With spin–orbit coupling a gap in r²SCAN is usually too narrow, unless the bands are inverted, so it needn't be nearer the real one than the gap without.", "r²SCAN can choose the wrong magnetic order, or give one to a crystal that really has none."], "values": {"formation_energy_eV_per_atom": -3.442, "energy_above_hull_meV_per_atom": 0, "cohesive_energy_eV_per_atom": 6.74, "band_gap_eV": 0.54, "gap_is_direct": false, "least_direct_gap_eV": 0.63, "density_g_per_cm3": 9.2, "volume_Å3_per_atom": 13.8, "magnetic_order": "antiferromagnetic", "kind_of_order_is_decided_in_this_method": true, "net_moment_μB_per_formula_unit": 0.0, "formation_energy_with_spin_orbit_eV_per_atom": -3.416, "band_gap_with_spin_orbit_eV": 0.17, "dimensions_of_bonding": 3, "is_polar": false, "nearest_neighbours_Å": {"Zr–O": 2.12, "Am–O": 2.47}, "neighbours": {"Am": "8 O at 2.47 to 2.95 Å [2 more O at 3.35 to 3.39 Å]", "Zr": "6 O at 2.12 Å [ZrO₆ octahedron]", "O1": "2 Zr at 2.12 Å (150° apart) and 2 Am at 2.47 and 2.60 Å", "O2": "2 Zr at 2.12 Å (152° apart) and 3 Am (1 at 2.50, 1 at 2.68 and 1 at 2.95 Å)"}, "shortest_distances_of_other_pairs_Å": {"Am–Zr": 3.36, "Am–Am": 3.99}, "lowest_mixture_of_other_formulas": [{"formula": "Am2Zr7O16", "space_group": "R-3", "share_of_atoms": 0.714, "formation_energy_eV_per_atom": -3.621, "structure_is_by_analogy": true}, {"formula": "AmO", "space_group": "P6_3mc", "share_of_atoms": 0.286, "formation_energy_eV_per_atom": -2.827, "structure_is_by_analogy": true}], "energy_above_that_mixture_meV_per_atom": -48}, "structure": {"cell": {"a": 5.858, "b": 8.18, "c": 5.76}, "sites": [["Am", "4c", 0.0454, 0.25, 0.4855], ["Zr", "4a", 0, 0, 0], ["O", "4c", 0.4768, 0.25, 0.592], ["O", "8d", 0.2131, 0.5497, 0.712]], "relaxed_in": "r²SCAN", "before_relaxation": {"source": "a guess, made by putting other elements into another crystal's structure, with its cell estimated from like compounds, by learned potentials and a fit to DFT's volumes", "space_group": "Pnma", "cell": {"a": 5.928, "b": 8.283, "c": 5.828}, "sites": [["Am", "4c", 0.0443, 0.25, 0.4886], ["Zr", "4a", 0, 0, 0], ["O", "4c", 0.4753, 0.25, 0.5896], ["O", "8d", 0.2105, 0.5474, 0.7091]]}}, "notes_on_the_results": {"notes": ["Through its 8 O, Am shares faces with 2 Zr, edges with 4 Am and 4 Zr, and corners with 6 Am and 2 Zr. Through its 6 O, Zr shares faces with 2 Am, edges with 4 Am, and corners with 2 Am and 6 Zr (Zr–O–Zr 150 to 152°).", "The formation energy is relative to distorted double hcp Am (antiferromagnetic in r²SCAN, unlike the real metal), ω-Zr (lower in r²SCAN than its usual form) and O₂ molecules.", "Another structure of this formula, one built by analogy in space group Imma, lies 11 meV per atom above the crystal.", "The relaxed crystal is itself among the listed phases, one built by analogy with a form of EuZrO₃.", "The band gap is indirect, from a point near k = (0.5, 0.4, 0) to Γ. The least direct gap lies at Γ. r²SCAN puts the filled 5f levels of americium too high and the empty ones too low, so the real gap may be much wider than r²SCAN's, as it was by 1.5 to 2 eV in our tests of three dioxides. Here k is in the reciprocal axes of the conventional cell."]}, "run_times": {"relaxation_and_ground_state": ["r²SCAN single point, 6 runs (20 atoms, spin-polarised): from 34 s to 1.7 min (both of those: 72 k-points, light settings) on 4 vCPUs, summing to 6.3 min.", "r²SCAN single point, 14 runs (spin-polarised): from 13 s (20 atoms, 72 k-points, light settings) to 43 s (20 atoms, 150 k-points) on 16 vCPUs (AMD EPYC), summing to 5.9 min.", "r²SCAN relaxation (20 atoms, 72 k-points, spin-polarised, 7 steps): 95 s on 16 vCPUs (AMD EPYC).", "r²SCAN single point with band energies, 3 runs (20 atoms, spin-polarised): from 36 s (54 k-points, bands at 14 k-points) to 82 s (150 k-points, bands at 115 k-points) on 16 vCPUs (AMD EPYC), summing to 2.9 min.", "r²SCAN+SOC single point with band energies, 2 runs (20 atoms, 54 k-points): 2.8 min (bands at 14 k-points) and 12 min (with a search for the band edges over many further k-points) on 16 vCPUs (AMD EPYC).", "Together these used 7.1 vCPU-hours."]}}